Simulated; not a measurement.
{"formula": "K3VO(CO3)(O2)2", "space_group": "Cm", "property": "infrared spectrum", "method": {"name": "r²SCAN, from the harmonic vibrations at Γ and the Born charges", "program": "dft", "known_error": "In our tests of r²SCAN on 200 measured infrared and Raman lines of 41 crystals, half of the frequencies were within 1.6% and nine in ten within 7%, soft ones worst, but no intensity was compared with a measurement."}, "notes": ["By symmetry, the optical modes are 21A′ + 15A″, seen in both Raman and infrared spectra.", "Only a few kinds of bond are examined in naming a mode's motion, so it may also stretch others.", "The lines are at their harmonic, transverse frequencies. Stability away from Γ wasn't calculated. Intensities are areas, averaged over directions and for a mole of the formula as it's written. A relative one has the largest as 100. Brackets give the direction of the field that is absorbed. Only the main shares of the kinetic energy are given.", "The remaining notes are on the crystal's structure and ground state.", "In a chromate or an alkali metal's vanadate, the gap in r²SCAN can be too wide, as four were by 15 to 23% in our tests."], "structure": {"cell": {"a": 8.876, "b": 9.232, "c": 5.583, "beta": 122.79}, "sites": [["K", "2a", 0, 0, 0], ["K", "4b", 0.0341, 0.2831, 0.5446], ["V", "2a", 0.4019, 0, 0.9065], ["C", "2a", 0.7416, 0, 0.2595], ["O", "2a", 0.2971, 0, 0.5618], ["O", "2a", 0.6432, 0, 0.3637], ["O", "2a", 0.6518, 0, 0.9786], ["O", "2a", 0.9099, 0, 0.4076], ["O", "4b", 0.2888, 0.1395, -0.0028], ["O", "4b", 0.4258, 0.2073, 0.9705]], "relaxed_in": "r²SCAN", "starting_structure": "a measured one from the Crystallography Open Database"}, "values": {"infrared_active_lines": 36, "strongest_line_cm-1": 1580, "its_intensity_km_per_mol": 1468, "total_intensity_km_per_mol": 4697, "highest_polar_longitudinal_frequency_cm-1": 1628, "lines": [{"frequency_cm-1": 70, "symmetry": "A″ (∥ b)", "relative_intensity": 0, "raman_active": true, "kinetic_energy": "O 57%, K 37%"}, {"frequency_cm-1": 78, "symmetry": "A′ (⊥ b)", "relative_intensity": 4, "raman_active": true, "kinetic_energy": "K 50%, O 40%"}, {"frequency_cm-1": 99, "symmetry": "A″ (∥ b)", "relative_intensity": 2, "raman_active": true, "kinetic_energy": "K 56%, O 40%"}, {"frequency_cm-1": 100, "symmetry": "A′ (⊥ b)", "relative_intensity": 7, "raman_active": true, "kinetic_energy": "K 80%, O 15%"}, {"frequency_cm-1": 108, "symmetry": "A′ (⊥ b)", "relative_intensity": 1, "raman_active": true, "kinetic_energy": "K 75%, O 22%"}, {"frequency_cm-1": 118, "symmetry": "A″ (∥ b)", "relative_intensity": 0, "raman_active": true, "kinetic_energy": "O 59%, K 39%"}, {"frequency_cm-1": 136, "symmetry": "A″ (∥ b)", "relative_intensity": 3, "raman_active": true, "kinetic_energy": "K 83%"}, {"frequency_cm-1": 137, "symmetry": "A′ (⊥ b)", "relative_intensity": 5, "raman_active": true, "kinetic_energy": "K 87%"}, {"frequency_cm-1": 146, "symmetry": "A″ (∥ b)", "relative_intensity": 0, "raman_active": true, "kinetic_energy": "O 57%, K 42%"}, {"frequency_cm-1": 156, "symmetry": "A′ (⊥ b)", "relative_intensity": 8, "raman_active": true, "kinetic_energy": "K 50%, O 42%"}, {"frequency_cm-1": 161, "symmetry": "A′ (⊥ b)", "relative_intensity": 2, "raman_active": true, "kinetic_energy": "O 48%, K 46%"}, {"frequency_cm-1": 166, "symmetry": "A″ (∥ b)", "relative_intensity": 0, "raman_active": true, "kinetic_energy": "O 56%, K 38%"}, {"frequency_cm-1": 182, "symmetry": "A″ (∥ b)", "relative_intensity": 9, "raman_active": true, "kinetic_energy": "K 60%, O 34%"}, {"frequency_cm-1": 191, "symmetry": "A′ (⊥ b)", "relative_intensity": 0, "raman_active": true, "kinetic_energy": "O 70%, V 22%"}, {"frequency_cm-1": 217, "symmetry": "A′ (⊥ b)", "relative_intensity": 2, "raman_active": true, "kinetic_energy": "O 72%, K 24%"}, {"frequency_cm-1": 228, "symmetry": "A″ (∥ b)", "relative_intensity": 0, "raman_active": true, "kinetic_energy": "O 96%", "motion": "turns CO₃ groups"}, {"frequency_cm-1": 263, "symmetry": "A′ (⊥ b)", "relative_intensity": 0, "raman_active": true, "kinetic_energy": "O 91%"}, {"frequency_cm-1": 297, "symmetry": "A″ (∥ b)", "relative_intensity": 0, "raman_active": true, "kinetic_energy": "O 99%"}, {"frequency_cm-1": 304, "symmetry": "A′ (⊥ b)", "relative_intensity": 2, "raman_active": true, "kinetic_energy": "O 81%, V 18%"}, {"frequency_cm-1": 306, "symmetry": "A″ (∥ b)", "relative_intensity": 0, "raman_active": true, "kinetic_energy": "O 87%"}, {"frequency_cm-1": 332, "symmetry": "A′ (⊥ b)", "relative_intensity": 0, "raman_active": true, "kinetic_energy": "O 89%"}, {"frequency_cm-1": 337, "symmetry": "A″ (∥ b)", "relative_intensity": 0, "raman_active": true, "kinetic_energy": "O 92%"}, {"frequency_cm-1": 381, "symmetry": "A′ (⊥ b)", "relative_intensity": 7, "raman_active": true, "kinetic_energy": "O 69%, V 28%"}, {"frequency_cm-1": 449, "symmetry": "A″ (∥ b)", "relative_intensity": 3, "raman_active": true, "kinetic_energy": "O 95%", "motion": "turns O₂ groups"}, {"frequency_cm-1": 497, "symmetry": "A′ (⊥ b)", "relative_intensity": 1, "raman_active": true, "kinetic_energy": "O 91%", "motion": "shifts O₂ groups"}, {"frequency_cm-1": 607, "symmetry": "A″ (∥ b)", "relative_intensity": 22, "raman_active": true, "kinetic_energy": "O 54%, V 46%", "motion": "stretches V–O"}, {"frequency_cm-1": 640, "symmetry": "A′ (⊥ b)", "relative_intensity": 12, "raman_active": true, "kinetic_energy": "O 64%, V 35%", "motion": "stretches V–O"}, {"frequency_cm-1": 688, "symmetry": "A′ (⊥ b)", "relative_intensity": 2, "raman_active": true, "kinetic_energy": "O 92%", "motion": "bends CO₃ groups"}, {"frequency_cm-1": 734, "symmetry": "A′ (⊥ b)", "relative_intensity": 7, "raman_active": true, "kinetic_energy": "O 92%", "motion": "bends CO₃ groups"}, {"frequency_cm-1": 846, "symmetry": "A″ (∥ b)", "relative_intensity": 3, "raman_active": true, "kinetic_energy": "C 78%, O 22%", "motion": "bends CO₃ groups"}, {"frequency_cm-1": 939, "symmetry": "A′ (⊥ b)", "relative_intensity": 33, "raman_active": true, "kinetic_energy": "O 79%, V 20%", "motion": "stretches V–O"}, {"frequency_cm-1": 939, "symmetry": "A″ (∥ b)", "relative_intensity": 18, "raman_active": true, "kinetic_energy": "O 98%", "motion": "stretches O–O"}, {"frequency_cm-1": 965, "symmetry": "A′ (⊥ b)", "relative_intensity": 10, "raman_active": true, "kinetic_energy": "O 96%", "motion": "stretches O–O"}, {"frequency_cm-1": 1064, "symmetry": "A′ (⊥ b)", "relative_intensity": 3, "raman_active": true, "kinetic_energy": "O 96%", "motion": "stretches C–O symmetrically"}, {"frequency_cm-1": 1357, "symmetry": "A′ (⊥ b)", "relative_intensity": 51, "raman_active": true, "kinetic_energy": "C 69%, O 31%", "motion": "stretches C–O antisymmetrically"}, {"frequency_cm-1": 1580, "symmetry": "A′ (⊥ b)", "relative_intensity": 100, "raman_active": true, "kinetic_energy": "C 72%, O 28%", "motion": "stretches C–O antisymmetrically"}]}, "ground_state": {"method": "r²SCAN", "program": "dft", "energy_above_hull_meV_per_atom": 56, "magnetic_order": "none"}, "notes_on_the_results": {"notes": ["The Born charges, as means over directions and each element's atoms, are 1.25 for K, 2.90 for V, 1.95 for C and −1.07 for O. A line's dipole needn't follow from the mean Born charges, since their principal values run from 2.28 to 3.36 for V, from 0.28 to 3.53 for C and from −2.62 to −0.23 for O."]}, "run_times": {"this_property": ["r²SCAN DFPT Γ-point phonons, permittivity and Born charges with their ground state (13 atoms, 75 k-points, further k-points of its own for the field's response): 41 s on 16 vCPUs (Intel Xeon)."]}}